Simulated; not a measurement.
{"series": "O K edges: added H atoms in amorphous In–Ga–Zn oxides with In:Zn = 3:1", "what_changes": "Ga's share of the cations, and the rate of cooling where the members' names differ in it", "about": "These values are gathered from the members' own records, and the series may have further members that aren't given here. A pair of members is compared in the methods that have both. The methods disagree on it if two put it in opposite orders, each by more than any stated margin, and it's otherwise too close to tell if one is within that margin. Signs are counted likewise. A percentage is null where the mean size is within the margin. Agreement between methods doesn't show that they're right.", "quantities": [{"quantity": "the mean over a film of the change from the perfect film in the edge of a hydroxyl's O at charge +1, in eV", "methods_and_checks": ["Plane-wave PAW DFT in VASP 6.6.1, with the potentials In_d, Ga_d_GW, Zn, O and H, at 450 eV, in a periodic amorphous cell of about 72 metal atoms, made self-consistent at the one k-point (¼, ¼, ¼). Each run begins with a rough one in PBEsol, which in a charged cell gives a BRMIX warning, as it starts from neutral atoms. Every run is a single point at a structure that r²SCAN relaxed in our DFT code, in a cell that a learned potential had quenched. A defect's structure is a minimum from a search about one site. It needn't be the lowest there, nor its charge the stable one. The cell has one defect for about 100 O, and a uniform background cancels any charge. Its O are matched to the perfect film's by the least movement, which also names any vacant site, and a distance from the defect is from the nearest of that site and its H. The O K edge is the absorption of X-rays by one O's 1s electron, in the dipole approximation, as the mean of three polarisations. The cell is made self-consistent, without spin, with a whole 1s electron or half of one taken from that O and from the cell, in the meta-GGA r²SCAN or LAK. With that density held, the empty levels are found at four special k-points. A line's energy is its level, plus the cost in total energy of the whole hole in the same functional, plus one constant for each method, which puts crystalline ZnO's highest peak at 537.6 eV, the median of seven published spectra, which span 1.1 eV. Lines are Gaussians, 1 eV wide at half height, and there are no vibrations or excitations of a second electron. Everything is for 528 to 548 eV. The edge is where the cross-section first reaches 0.25 Mb, the mean energy is weighted by it, and a peak is a maximum that stands out by 3% of the highest. An initial-state shift is the depth of r²SCAN's 1s level with no hole, less the mean in the perfect cell. For that, the levels of the half of the atoms that lie furthest from the defect are aligned with the perfect cell's. The O is the hydroxyl's, or at a vacancy the one within 4 Å whose level the vacancy changes most, up or down. It's compared with the O at the same site of the perfect film. A film's spectrum would be the mean over all its O. The initial-state shifts aren't corrected for the charged defect's periodic images or background. In, Ga and Zn count as bonded to O within 2.65, 2.35 and 2.5 Å, and to H within 2.45, 2.2 and 2.25, and H to O within 1.3. At three sites in r²SCAN with a whole hole, a 3×3×3 mesh in place of the four k-points changed the cross-section by 1% on average, and moved the edge and peaks by at most 0.1 eV, though a faint peak can come or go. No larger cell was tried, and no second code has repeated a spectrum. Six measured peaks of crystalline β-Ga₂O₃, In₂O₃ and Mg(OH)₂ were compared with our nearest ones. On the scale that we had fixed beforehand, from the highest peaks of ZnO and MgO, r²SCAN's with a whole hole were 1.0 eV off on average, or 30% of the peaks' spacing, which misses our bar of 15%. That matched different peaks of MgO, so after seeing the spectra we set the scale here on ZnO alone. On it the miss is 0.5 eV (15%) with a whole hole in either functional, which is no fresh test. Half a hole does as well on the oxides, but gives no separate first peak in the hydroxide. The heights weren't checked, and we found no measured spectrum of a film like these or of a defect. Sites with no such form, which can be most of them, give no value. Two sites that lead to one form count once, and a quantity is over those that have it in all its methods. The methods share their atoms, so they can agree on a difference that is only the sample's scatter."], "members": [{"member": "In:Ga:Zn = 3:1:1, cooled at 10 K/ps", "note": "Over 32 values, with a standard error of about 0.06. In 3, the form lies over another that a wider search found at its site. In 5, the form leaves a lasting rearrangement of the film. In 1, the form relaxes to another structure in HSE06.", "r²SCAN, whole hole": 1.9, "r²SCAN, half a hole": 2.07, "LAK, whole hole": 1.98}, {"member": "In:Ga:Zn = 3:2:1, cooled at 10 K/ps", "note": "Over 32 values, with a standard error of about 0.07. In 4, the form leaves a lasting rearrangement of the film. In 1, the form lies over another that a wider search found at its site.", "r²SCAN, whole hole": 1.76, "r²SCAN, half a hole": 1.91, "LAK, whole hole": 1.86}], "agreement": {"margin": 0.1, "all methods": {"on_each_member's_sign": {"agree": 2, "disagree": 0}, "on_each_pair's_order": {"agree": 1, "disagree": 0}}, "r²SCAN, half a hole against r²SCAN, whole hole": {"on_each_member's_sign": {"agree": 2, "disagree": 0}, "on_each_pair's_order": {"agree": 1, "disagree": 0}, "mean_difference": 0.16, "mean_absolute_difference_as_percent_of_the_mean_size": 8.7, "mean_absolute_difference_in_changes_between_members_as_percent_of_their_mean_size": 14.3}, "LAK, whole hole against r²SCAN, whole hole": {"on_each_member's_sign": {"agree": 2, "disagree": 0}, "on_each_pair's_order": {"agree": 1, "disagree": 0}, "mean_difference": 0.09, "mean_absolute_difference_as_percent_of_the_mean_size": 4.9, "mean_absolute_difference_in_changes_between_members_as_percent_of_their_mean_size": 14.3}}}, {"quantity": "the mean over a film of the change from the perfect film in the mean energy of a hydroxyl's O at charge +1, in eV", "methods_and_checks": ["Plane-wave PAW DFT in VASP 6.6.1, with the potentials In_d, Ga_d_GW, Zn, O and H, at 450 eV, in a periodic amorphous cell of about 72 metal atoms, made self-consistent at the one k-point (¼, ¼, ¼). Each run begins with a rough one in PBEsol, which in a charged cell gives a BRMIX warning, as it starts from neutral atoms. Every run is a single point at a structure that r²SCAN relaxed in our DFT code, in a cell that a learned potential had quenched. A defect's structure is a minimum from a search about one site. It needn't be the lowest there, nor its charge the stable one. The cell has one defect for about 100 O, and a uniform background cancels any charge. Its O are matched to the perfect film's by the least movement, which also names any vacant site, and a distance from the defect is from the nearest of that site and its H. The O K edge is the absorption of X-rays by one O's 1s electron, in the dipole approximation, as the mean of three polarisations. The cell is made self-consistent, without spin, with a whole 1s electron or half of one taken from that O and from the cell, in the meta-GGA r²SCAN or LAK. With that density held, the empty levels are found at four special k-points. A line's energy is its level, plus the cost in total energy of the whole hole in the same functional, plus one constant for each method, which puts crystalline ZnO's highest peak at 537.6 eV, the median of seven published spectra, which span 1.1 eV. Lines are Gaussians, 1 eV wide at half height, and there are no vibrations or excitations of a second electron. Everything is for 528 to 548 eV. The edge is where the cross-section first reaches 0.25 Mb, the mean energy is weighted by it, and a peak is a maximum that stands out by 3% of the highest. An initial-state shift is the depth of r²SCAN's 1s level with no hole, less the mean in the perfect cell. For that, the levels of the half of the atoms that lie furthest from the defect are aligned with the perfect cell's. The O is the hydroxyl's, or at a vacancy the one within 4 Å whose level the vacancy changes most, up or down. It's compared with the O at the same site of the perfect film. A film's spectrum would be the mean over all its O. The initial-state shifts aren't corrected for the charged defect's periodic images or background. In, Ga and Zn count as bonded to O within 2.65, 2.35 and 2.5 Å, and to H within 2.45, 2.2 and 2.25, and H to O within 1.3. At three sites in r²SCAN with a whole hole, a 3×3×3 mesh in place of the four k-points changed the cross-section by 1% on average, and moved the edge and peaks by at most 0.1 eV, though a faint peak can come or go. No larger cell was tried, and no second code has repeated a spectrum. Six measured peaks of crystalline β-Ga₂O₃, In₂O₃ and Mg(OH)₂ were compared with our nearest ones. On the scale that we had fixed beforehand, from the highest peaks of ZnO and MgO, r²SCAN's with a whole hole were 1.0 eV off on average, or 30% of the peaks' spacing, which misses our bar of 15%. That matched different peaks of MgO, so after seeing the spectra we set the scale here on ZnO alone. On it the miss is 0.5 eV (15%) with a whole hole in either functional, which is no fresh test. Half a hole does as well on the oxides, but gives no separate first peak in the hydroxide. The heights weren't checked, and we found no measured spectrum of a film like these or of a defect. Sites with no such form, which can be most of them, give no value. Two sites that lead to one form count once, and a quantity is over those that have it in all its methods. The methods share their atoms, so they can agree on a difference that is only the sample's scatter."], "members": [{"member": "In:Ga:Zn = 3:1:1, cooled at 10 K/ps", "note": "Over 32 values, with a standard error of about 0.04. In 3, the form lies over another that a wider search found at its site. In 5, the form leaves a lasting rearrangement of the film. In 1, the form relaxes to another structure in HSE06.", "r²SCAN, whole hole": 0.98, "r²SCAN, half a hole": 1.45, "LAK, whole hole": 1.0}, {"member": "In:Ga:Zn = 3:2:1, cooled at 10 K/ps", "note": "Over 32 values, with a standard error of about 0.05. In 4, the form leaves a lasting rearrangement of the film. In 1, the form lies over another that a wider search found at its site.", "r²SCAN, whole hole": 0.93, "r²SCAN, half a hole": 1.37, "LAK, whole hole": 0.95}], "agreement": {"margin": 0.07, "all methods": {"on_each_member's_sign": {"agree": 2, "disagree": 0}, "on_each_pair's_order": {"agree": 0, "disagree": 0, "too_close_to_tell": 1}}, "r²SCAN, half a hole against r²SCAN, whole hole": {"on_each_member's_sign": {"agree": 2, "disagree": 0}, "on_each_pair's_order": {"agree": 0, "disagree": 0, "too_close_to_tell": 1}, "mean_difference": 0.455, "mean_absolute_difference_as_percent_of_the_mean_size": 47.6, "mean_absolute_difference_in_changes_between_members_as_percent_of_their_mean_size": null}, "LAK, whole hole against r²SCAN, whole hole": {"on_each_member's_sign": {"agree": 2, "disagree": 0}, "on_each_pair's_order": {"agree": 0, "disagree": 0, "too_close_to_tell": 1}, "mean_difference": 0.02, "mean_absolute_difference_as_percent_of_the_mean_size": 2.1, "mean_absolute_difference_in_changes_between_members_as_percent_of_their_mean_size": null}}}, {"quantity": "the mean over a film of the edge of a hydroxyl's O at charge +1, in eV", "methods_and_checks": ["Plane-wave PAW DFT in VASP 6.6.1, with the potentials In_d, Ga_d_GW, Zn, O and H, at 450 eV, in a periodic amorphous cell of about 72 metal atoms, made self-consistent at the one k-point (¼, ¼, ¼). Each run begins with a rough one in PBEsol, which in a charged cell gives a BRMIX warning, as it starts from neutral atoms. Every run is a single point at a structure that r²SCAN relaxed in our DFT code, in a cell that a learned potential had quenched. A defect's structure is a minimum from a search about one site. It needn't be the lowest there, nor its charge the stable one. The cell has one defect for about 100 O, and a uniform background cancels any charge. Its O are matched to the perfect film's by the least movement, which also names any vacant site, and a distance from the defect is from the nearest of that site and its H. The O K edge is the absorption of X-rays by one O's 1s electron, in the dipole approximation, as the mean of three polarisations. The cell is made self-consistent, without spin, with a whole 1s electron or half of one taken from that O and from the cell, in the meta-GGA r²SCAN or LAK. With that density held, the empty levels are found at four special k-points. A line's energy is its level, plus the cost in total energy of the whole hole in the same functional, plus one constant for each method, which puts crystalline ZnO's highest peak at 537.6 eV, the median of seven published spectra, which span 1.1 eV. Lines are Gaussians, 1 eV wide at half height, and there are no vibrations or excitations of a second electron. Everything is for 528 to 548 eV. The edge is where the cross-section first reaches 0.25 Mb, the mean energy is weighted by it, and a peak is a maximum that stands out by 3% of the highest. An initial-state shift is the depth of r²SCAN's 1s level with no hole, less the mean in the perfect cell. For that, the levels of the half of the atoms that lie furthest from the defect are aligned with the perfect cell's. The O is the hydroxyl's, or at a vacancy the one within 4 Å whose level the vacancy changes most, up or down. It's compared with the O at the same site of the perfect film. A film's spectrum would be the mean over all its O. The initial-state shifts aren't corrected for the charged defect's periodic images or background. In, Ga and Zn count as bonded to O within 2.65, 2.35 and 2.5 Å, and to H within 2.45, 2.2 and 2.25, and H to O within 1.3. At three sites in r²SCAN with a whole hole, a 3×3×3 mesh in place of the four k-points changed the cross-section by 1% on average, and moved the edge and peaks by at most 0.1 eV, though a faint peak can come or go. No larger cell was tried, and no second code has repeated a spectrum. Six measured peaks of crystalline β-Ga₂O₃, In₂O₃ and Mg(OH)₂ were compared with our nearest ones. On the scale that we had fixed beforehand, from the highest peaks of ZnO and MgO, r²SCAN's with a whole hole were 1.0 eV off on average, or 30% of the peaks' spacing, which misses our bar of 15%. That matched different peaks of MgO, so after seeing the spectra we set the scale here on ZnO alone. On it the miss is 0.5 eV (15%) with a whole hole in either functional, which is no fresh test. Half a hole does as well on the oxides, but gives no separate first peak in the hydroxide. The heights weren't checked, and we found no measured spectrum of a film like these or of a defect. Sites with no such form, which can be most of them, give no value. Two sites that lead to one form count once, and a quantity is over those that have it in all its methods. The methods share their atoms, so they can agree on a difference that is only the sample's scatter."], "members": [{"member": "In:Ga:Zn = 3:1:1, cooled at 10 K/ps", "note": "Over 32 values, with a standard error of about 0.07. In 3, the form lies over another that a wider search found at its site. In 5, the form leaves a lasting rearrangement of the film. In 1, the form relaxes to another structure in HSE06.", "r²SCAN, whole hole": 533.3, "r²SCAN, half a hole": 533.34, "LAK, whole hole": 533.33}, {"member": "In:Ga:Zn = 3:2:1, cooled at 10 K/ps", "note": "Over 32 values, with a standard error of about 0.07. In 4, the form leaves a lasting rearrangement of the film. In 1, the form lies over another that a wider search found at its site.", "r²SCAN, whole hole": 533.47, "r²SCAN, half a hole": 533.54, "LAK, whole hole": 533.51}], "agreement": {"margin": 0.1, "all methods": {"on_each_member's_sign": {"agree": 2, "disagree": 0}, "on_each_pair's_order": {"agree": 1, "disagree": 0}}, "r²SCAN, half a hole against r²SCAN, whole hole": {"on_each_member's_sign": {"agree": 2, "disagree": 0}, "on_each_pair's_order": {"agree": 1, "disagree": 0}, "mean_difference": 0.055, "mean_absolute_difference_as_percent_of_the_mean_size": 0.0, "mean_absolute_difference_in_changes_between_members_as_percent_of_their_mean_size": 17.6}, "LAK, whole hole against r²SCAN, whole hole": {"on_each_member's_sign": {"agree": 2, "disagree": 0}, "on_each_pair's_order": {"agree": 1, "disagree": 0}, "mean_difference": 0.035, "mean_absolute_difference_as_percent_of_the_mean_size": 0.0, "mean_absolute_difference_in_changes_between_members_as_percent_of_their_mean_size": 5.9}}}, {"quantity": "the mean over a film of the mean energy of a hydroxyl's O at charge +1, in eV", "methods_and_checks": ["Plane-wave PAW DFT in VASP 6.6.1, with the potentials In_d, Ga_d_GW, Zn, O and H, at 450 eV, in a periodic amorphous cell of about 72 metal atoms, made self-consistent at the one k-point (¼, ¼, ¼). Each run begins with a rough one in PBEsol, which in a charged cell gives a BRMIX warning, as it starts from neutral atoms. Every run is a single point at a structure that r²SCAN relaxed in our DFT code, in a cell that a learned potential had quenched. A defect's structure is a minimum from a search about one site. It needn't be the lowest there, nor its charge the stable one. The cell has one defect for about 100 O, and a uniform background cancels any charge. Its O are matched to the perfect film's by the least movement, which also names any vacant site, and a distance from the defect is from the nearest of that site and its H. The O K edge is the absorption of X-rays by one O's 1s electron, in the dipole approximation, as the mean of three polarisations. The cell is made self-consistent, without spin, with a whole 1s electron or half of one taken from that O and from the cell, in the meta-GGA r²SCAN or LAK. With that density held, the empty levels are found at four special k-points. A line's energy is its level, plus the cost in total energy of the whole hole in the same functional, plus one constant for each method, which puts crystalline ZnO's highest peak at 537.6 eV, the median of seven published spectra, which span 1.1 eV. Lines are Gaussians, 1 eV wide at half height, and there are no vibrations or excitations of a second electron. Everything is for 528 to 548 eV. The edge is where the cross-section first reaches 0.25 Mb, the mean energy is weighted by it, and a peak is a maximum that stands out by 3% of the highest. An initial-state shift is the depth of r²SCAN's 1s level with no hole, less the mean in the perfect cell. For that, the levels of the half of the atoms that lie furthest from the defect are aligned with the perfect cell's. The O is the hydroxyl's, or at a vacancy the one within 4 Å whose level the vacancy changes most, up or down. It's compared with the O at the same site of the perfect film. A film's spectrum would be the mean over all its O. The initial-state shifts aren't corrected for the charged defect's periodic images or background. In, Ga and Zn count as bonded to O within 2.65, 2.35 and 2.5 Å, and to H within 2.45, 2.2 and 2.25, and H to O within 1.3. At three sites in r²SCAN with a whole hole, a 3×3×3 mesh in place of the four k-points changed the cross-section by 1% on average, and moved the edge and peaks by at most 0.1 eV, though a faint peak can come or go. No larger cell was tried, and no second code has repeated a spectrum. Six measured peaks of crystalline β-Ga₂O₃, In₂O₃ and Mg(OH)₂ were compared with our nearest ones. On the scale that we had fixed beforehand, from the highest peaks of ZnO and MgO, r²SCAN's with a whole hole were 1.0 eV off on average, or 30% of the peaks' spacing, which misses our bar of 15%. That matched different peaks of MgO, so after seeing the spectra we set the scale here on ZnO alone. On it the miss is 0.5 eV (15%) with a whole hole in either functional, which is no fresh test. Half a hole does as well on the oxides, but gives no separate first peak in the hydroxide. The heights weren't checked, and we found no measured spectrum of a film like these or of a defect. Sites with no such form, which can be most of them, give no value. Two sites that lead to one form count once, and a quantity is over those that have it in all its methods. The methods share their atoms, so they can agree on a difference that is only the sample's scatter."], "members": [{"member": "In:Ga:Zn = 3:1:1, cooled at 10 K/ps", "note": "Over 32 values, with a standard error of about 0.05. In 3, the form lies over another that a wider search found at its site. In 5, the form leaves a lasting rearrangement of the film. In 1, the form relaxes to another structure in HSE06.", "r²SCAN, whole hole": 539.33, "r²SCAN, half a hole": 539.96, "LAK, whole hole": 539.32}, {"member": "In:Ga:Zn = 3:2:1, cooled at 10 K/ps", "note": "Over 32 values, with a standard error of about 0.05. In 4, the form leaves a lasting rearrangement of the film. In 1, the form lies over another that a wider search found at its site.", "r²SCAN, whole hole": 539.38, "r²SCAN, half a hole": 540.07, "LAK, whole hole": 539.38}], "agreement": {"margin": 0.07, "all methods": {"on_each_member's_sign": {"agree": 2, "disagree": 0}, "on_each_pair's_order": {"agree": 0, "disagree": 0, "too_close_to_tell": 1}}, "r²SCAN, half a hole against r²SCAN, whole hole": {"on_each_member's_sign": {"agree": 2, "disagree": 0}, "on_each_pair's_order": {"agree": 0, "disagree": 0, "too_close_to_tell": 1}, "mean_difference": 0.66, "mean_absolute_difference_as_percent_of_the_mean_size": 0.1, "mean_absolute_difference_in_changes_between_members_as_percent_of_their_mean_size": null}, "LAK, whole hole against r²SCAN, whole hole": {"on_each_member's_sign": {"agree": 2, "disagree": 0}, "on_each_pair's_order": {"agree": 0, "disagree": 0, "too_close_to_tell": 1}, "mean_difference": -0.005, "mean_absolute_difference_as_percent_of_the_mean_size": 0.0, "mean_absolute_difference_in_changes_between_members_as_percent_of_their_mean_size": null}}}]}